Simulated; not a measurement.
{"formula": "K4Si23", "space_group": "Pm-3n", "property": "sound speeds, the Debye temperature, and rough estimates of the thermal conductivity", "method": {"name": "Christoffel's equation for sound, starting from the crystal as relaxed in BLYP", "program": "dft", "run_in": "BLYP", "by_quantity": ["Debye temperature, longitudinal speed of sound, transverse speed of sound: BLYP, from the elastic constants"], "in_general": "The elastic constants, from strained cells in the ground state's own method, give the speeds and the Debye temperature. Cahill's model gives the conductivity of a glass, and Slack's formula a rough one for the crystal, with no scattering calculated and the anharmonicity guessed from Poisson's ratio. In our test on 51 measured crystals, with r²SCAN's elastic constants, Slack's was typically off by a factor of 2.6, either way. The ground state's own program gives the stresses. Our own scripts fit the elastic constants to them, and apply the published formulas."}, "values": {"longitudinal_sound_speed_of_a_polycrystal_in_km/s": 7.06, "shear_sound_speed_of_a_polycrystal_in_km/s": 4.43, "Debye_mean_of_the_sound_speeds_in_km/s": 4.87, "highest_sound_speed_in_any_direction_in_km/s": 7.17, "lowest_sound_speed_in_any_direction_in_km/s": 4.24, "acoustic_impedance_of_a_polycrystal_in_MRayl": 16.2, "Debye_temperature_from_the_elastic_constants_in_K": 522, "least_lattice_thermal_conductivity_at_300_K_by_Cahill's_model_in_W/(m_K)": 0.97, "lattice_thermal_conductivity_at_300_K_by_Slack's_formula_in_W/(m_K)": null}, "structure": {"cell": {"a": 10.513}, "sites": [["K", "2a", 0, 0, 0], ["K", "6c", 0.25, 0, 0.5], ["Si", "6d", 0.25, 0.5, 0], ["Si", "16i", 0.185, 0.185, 0.185], ["Si", "24k", 0, 0.1194, 0.306]], "relaxed_in": "BLYP", "starting_structure": "a calculated one from the Materials Project"}, "notes_on_the_results": {"notes": ["Sound, from the elastic constants by the DFT code's BLYP: in a polycrystal 7.06 km/s lengthwise and 4.43 in shear, from a bulk modulus of 54.3 GPa, a shear modulus of 45.0 GPa and a density of 2.29 g/cm³. Its acoustic impedance is 16.2 MRayl.", "The three waves' speeds in km/s are 6.90, 4.56 and 4.56 along a. Over all directions they range from 4.24 to 7.17.", "Debye temperature: 522 K, from a mean speed of 4.87 km/s, which is over the single crystal's directions and weights the slowest waves most.", "Cahill's model gives 0.97 W/(m K) at 300 K for the conductivity that its lattice would have as a glass, which is roughly the least that it could have.", "In BLYP it is a metal, whose electrons carry and scatter heat, so Slack's estimate is left out."]}, "run_times": {"this_calculation": ["BLYP relaxation in a fixed cell for the elastic constants, 2 runs (54 atoms, 7×7×7 k-mesh, 5 steps): 3.2 to 7.8 min each on 16 vCPUs."]}}